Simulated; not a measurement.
{"formula": "Cs3Li2Br3Cl2", "space_group": "I4/mmm", "property": "relaxed structure and formation energy", "method": {"name": "r²SCAN+rVV10", "program": "dft"}, "notes": ["A learned potential took the relaxation's first steps, and DFT finished it. No distortion of lower symmetry was looked for, except any that an order of spins or orbitals brings, so the crystal may be unstable against one.", "The hull is built from a list of measured and predicted phases of these elements, in the same method. Most of those were relaxed by a learned potential and then loosely by DFT, which in a few left the potential's cell as it was.", "A label such as Cs1 counts that element's sites, in the structure's order.", "The formation energy is relative to bcc Cs, bcc Li, solid Br₂ and Cl₂ molecules.", "Our list of phases has no other structure of this formula, so none was compared.", "The gap of a halide in r²SCAN+rVV10 is typically 25 to 35% too narrow, by our tests."], "structure": {"cell": {"a": 4.998, "c": 26.734}, "sites": [["Cs", "2a", 0, 0, 0], ["Cs", "4e", 0, 0, 0.3592], ["Li", "4e", 0, 0, 0.2246], ["Br", "2b", 0, 0, 0.5], ["Br", "4e", 0, 0, 0.1313], ["Cl", "4d", 0, 0.5, 0.25]], "relaxed_in": "r²SCAN+rVV10", "before_relaxation": {"source": "a calculated one from the Alexandria database", "space_group": "I4/mmm", "cell": {"a": 5.073, "c": 27.649}, "sites": [["Cs", "2a", 0, 0, 0], ["Cs", "4e", 0, 0, 0.3591], ["Li", "4e", 0, 0, 0.2239], ["Br", "2b", 0, 0, 0.5], ["Br", "4e", 0, 0, 0.1311], ["Cl", "4d", 0, 0.5, 0.25]]}}, "values": {"formation_energy_eV_per_atom": -2.05, "energy_above_hull_meV_per_atom": 36, "cohesive_energy_eV_per_atom": 3.31, "band_gap_eV": 5.1, "gap_is_direct": true, "least_direct_gap_eV": 5.1, "density_g_per_cm3": 3.6, "volume_Å3_per_atom": 33.39, "magnetic_order": "none", "dimensions_of_bonding": 3, "is_polar": false, "nearest_neighbours_Å": {"Li–Br": 2.5, "Li–Cl": 2.59, "Cs–Br": 3.51}, "neighbours": {"Cs1": "6 Br (2 at 3.51 and 4 at 3.53 Å) [CsBr₆ octahedron]", "Cs2": "5 Br (4 at 3.54 and 1 at 3.77 Å), 1 Li at 3.60 Å and 4 Cl at 3.84 Å", "Li": "1 Br at 2.50 Å and 4 Cl at 2.59 Å [LiBrCl₄ square pyramid]", "Br1": "6 Cs (4 at 3.53 and 2 at 3.77 Å)", "Br2": "1 Li at 2.50 Å and 5 Cs (1 at 3.51 and 4 at 3.54 Å)", "Cl": "4 Li at 2.59 Å and 4 Cs at 3.84 Å"}, "shortest_distances_of_other_pairs_Å": {"Li–Li": 3.79}, "lowest_mixture_of_other_formulas": [{"formula": "CsBr", "space_group": "Pm-3m", "share_of_atoms": 0.6, "formation_energy_eV_per_atom": -2.06, "structure_is_from": "the Materials Project"}, {"formula": "LiCl", "space_group": "Fm-3m", "share_of_atoms": 0.4, "formation_energy_eV_per_atom": -2.126, "structure_is_from": "the Materials Project"}], "energy_above_that_mixture_meV_per_atom": 36}, "notes_on_the_results": {"notes": ["Through its 1 Br and 4 Cl, Li shares edges with 4 Li, and corners with 4 Li (Li–Cl–Li 150°). That count leaves out Cs.", "No moments survive from a start with parallel spins.", "The band gap is direct, at Γ. The valence bands are as high at the zone-boundary point k = (0, 0, 1), to within 0.01 eV. Here k is in the reciprocal axes of the conventional cell."], "on_the_method": {"known_error": "On compounds with a large volume per atom in our tests, it missed measured formation enthalpies by 0.06 eV per atom and volumes by 1.7% on average. Its competing phases and elements may have used any of our builds. Put on one zero, their energies agreed within 0.13 meV per atom in nine of ten, but about one magnetic run in fifty ended in another state."}}, "run_times": {"relaxation_and_ground_state": ["The learned potential PET-MAD, first guess at the structure, which DFT may not use (10 atoms): 15 s on 4 vCPUs (AMD EPYC).", "r²SCAN+rVV10 single point, 2 runs (10 atoms): 11 s (128 k-points) and 14 s (25 k-points, spin-polarised) on 4 vCPUs (Intel Xeon).", "r²SCAN+rVV10 relaxation (10 atoms, 25 k-points, 5 steps): 15 s on 4 vCPUs (Intel Xeon).", "r²SCAN+rVV10 single point with band energies, 6 runs (10 atoms, 25 k-points): from 7 s (bands at 6 k-points) to 14 s (bands at 31 k-points) on 4 vCPUs (Intel Xeon), summing to 57 s.", "Together these used 7.5 vCPU-minutes."]}}